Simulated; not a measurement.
{"formula": "Na3Fe2SbO6", "space_group": "C2/m", "property": "band gap and magnetic moments under pressure", "method": {"name": "r²SCAN+U (U = 2.5 eV on Fe), from cells of slightly less and more volume with the shape and atoms relaxed, at 0 K", "program": "dft", "known_error": "In our tests of r²SCAN on nine mostly stiff crystals without moments, the gap's dE/d ln V was on average 1.0 eV from the measured one and its dE/dP 7 meV per GPa, though a soft crystal's error per GPa can be many times that, and those tests say nothing of a magnet's slopes."}, "notes": ["The slopes leave out spin–orbit coupling, which can change them.", "The remaining notes are on the crystal's structure and ground state.", "In our tests on oxides, the gap in r²SCAN with a U missed measured ones by 0.5 eV on average, and was about as often too wide as too narrow.", "r²SCAN+U can choose the wrong magnetic order, or give one to a crystal that really has none."], "values": {"gap_slope_with_pressure_meV_per_GPa": 27.4, "gap_slope_with_log_volume_eV": -2.86, "least_direct_gap_slope_with_log_volume_eV": -2.87, "log_moment_slope_with_log_volume": 0.03, "hydrostatic_bulk_modulus_GPa": 105}, "structure": {"cell": {"a": 5.47, "b": 9.384, "c": 5.651, "beta": 109.55}, "sites": [["Na", "2a", 0, 0, 0], ["Na", "4g", 0, 0.3253, 0], ["Fe", "4h", 0, 0.1669, 0.5], ["Sb", "2d", 0, 0.5, 0.5], ["O", "4i", 0.2558, 0, 0.6999], ["O", "8j", 0.2205, 0.3445, 0.7096]], "relaxed_in": "r²SCAN+U (U = 2.5 eV on Fe)", "starting_structure": "a measured one from the Crystallography Open Database"}, "ground_state": {"method": "r²SCAN+U", "program": "dft", "energy_above_hull_meV_per_atom": 0, "band_gap_eV": 1.75, "band_gap_with_spin_orbit_eV": 1.75, "magnetic_order": "antiferromagnetic"}, "notes_on_the_results": {"notes": ["With 2% less and more volume (steps of 0.02 in ln V), and the shape and atoms relaxed, in the same magnetic order, the pressure changes by +2.19 and −2.00 GPa, which is a bulk modulus of 105 GPa. Each 1% of volume changes a by 0.30%, b by 0.25% and c by 0.46%, and the angles too.", "The r²SCAN+U gap changes by +58 meV when squeezed and by −56 meV when stretched, so dE/d ln V is −2.86 eV and dE/dP is 27.4 meV per GPa.", "The least direct gap changes by +58 meV when squeezed and by −56 meV when stretched, so its dE/d ln V is −2.87 eV and its dE/dP is 27.4 meV per GPa.", "The integral of the spin density's size, which is 0.66 μB per atom, changes by −0.06% when squeezed and by +0.06% when stretched, so d ln m/d ln V is 0.03."]}, "run_times": {"this_property": ["r²SCAN+U relaxation in a fixed cell, 7 runs (24 atoms, 144 k-points, spin-polarised): from 24 s (1 step) to 1.7 min (5 steps) on 16 vCPUs (AMD EPYC), summing to 5.6 min.", "r²SCAN+U single point with band energies, 3 runs (24 atoms, 144 k-points, bands at 82 k-points, spin-polarised): 32 to 54 s each on 16 vCPUs (AMD EPYC), summing to 2.0 min.", "Together these used 2.0 vCPU-hours."]}}